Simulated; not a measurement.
{"film": "amorphous In–Zn oxide (In:Zn = 2:1)", "defect": "one added H", "method": "Plane-wave PAW DFT in VASP 6.6.1, with the potentials In_d, Ga_d_GW, Zn, O and H, at 450 eV, in a periodic amorphous cell of about 72 metal atoms, made self-consistent at the one k-point (¼, ¼, ¼). Each run begins with a rough one in PBEsol, which in a charged cell gives a BRMIX warning, as it starts from neutral atoms. Every run is a single point at a structure that r²SCAN relaxed in our DFT code, in a cell that a learned potential had quenched. A defect's structure is a minimum from a search about one site. It needn't be the lowest there, nor its charge the stable one. The cell has one defect for about 100 O, and a uniform background cancels any charge. Its O are matched to the perfect film's by the least movement, which also names any vacant site, and a distance from the defect is from the nearest of that site and its H. r²SCAN and LAK are meta-GGAs, and HSE06 is a screened hybrid. A shift is a core electron's binding energy, as XPS sees it, less its element's mean in the perfect cell. An initial-state shift has no hole, and is that of the depth of r²SCAN's 1s level, for the metals too. A shift with the hole comes from the cost in total energy of taking an electron from one atom's O 1s, In 3d, Ga 2p or Zn 2p shell and out of the cell, while the valence electrons relax, without spin, and the atoms and the other core electrons are held. That cost less the 1s level's depth is set against its mean over eight O, or two atoms of that metal, drawn at random from the perfect cell, and the difference is added to the initial-state shift. A defect's cell is aligned with the perfect one on the levels of the half of the atoms that lie furthest from the defect. The atoms described are any hydroxyl's O, the nearest metal to any H on metal and, where electrons are trapped, the nearby metal or pair of metals whose spheres gain most s electrons in r²SCAN. Beside an H, those must also match the metals that hold the electrons in our DFT code. If that leaves no O or no metal, the most changed one is added, which is that within 4 Å whose 1s level the defect moves most, up or down. In, Ga and Zn count as bonded to O within 2.65, 2.35 and 2.5 Å, and to H within 2.45, 2.2 and 2.25, and H to O within 1.3.", "film's_making": "The film is modelled by 8 cubic, periodic and stoichiometric cells of 168 atoms, with no surface and no hydrogen of their own. A learned potential cooled each from a melt, at 30 K/ps from 1,900 to 700 K, at no pressure. Most compositions were cooled more slowly, but those like this one then tend to crystallise. r²SCAN relaxed the cells to zero pressure, though a cube keeps a shear stress of about 1 GPa, and aged them: it put a vacancy (neutral, and +2) or a proton at each O, or a hydride beside each metal atom, relaxed, undid that and relaxed again, and kept any form that was over 0.04 eV lower with no O–O or metal–metal bond. A wider search can still find lower ones. A sputtered or ALD film isn't made so, and its structure may differ.", "known_errors": "An initial-state shift can have the wrong sign beside a defect: in our first 450 or so defects, r²SCAN's hole added 0.4 to 1.0 eV at a hydroxyl, and took 0.3 to 1.0 eV from a metal with trapped electrons, 0.2 ± 0.1 from a hydride's metal and 0.1 ± 0.2 from an O beside a vacancy. Beside a charged defect that was alone, with no free carriers, the shifts would be roughly 0.2 eV higher for each positive charge and lower for each negative one, which can be 100% of them, and that isn't added. The few drawn atoms leave the zero of the shifts with a hole unsure by about 0.04 eV, or 8% of a shift of 0.5 eV. In five defects' cells, a cutoff of 600 eV or four k-points moved r²SCAN's shifts by at most 0.01 eV, or 2% of their mean size. Between gases, such shifts were within about 5% of those of PySCF with all electrons, though each metal had only two or three gases. No larger cell was tried, and no second code has repeated a film.", "lab_check": "Against hydroxyls' measured O 1s shifts in eight crystalline hydroxides and oxyhydroxides, r²SCAN's were 14% (0.16 eV) off on average, mostly too small, which passes our bar of 25%. LAK's and HSE06's were 12% off. In amorphous InGaZnO₄, ZnGa₂O₄ and ZnAl₂O₄, seven separations of O 1s from a metal's line, less the same in that metal's own oxide, were 92% (0.23 eV) off in r²SCAN, which misses that bar, though the sources themselves scatter by 0.1 to 0.3 eV. The shifts of metal–metal bonds in GaSe and InSe had the right sign and were 33% too small, but are too few for a test. No shift at a vacancy or a hydride was checked.", "series": "XPS shifts: added H atoms in amorphous In–Zn oxide (In:Zn = 2:1)", "cell": {"name": "cell 1, site 108", "atoms_with_no_defect": "In48 Zn24 O96", "side_Å": 13.05, "film's_density_g/cm³": 6.48}, "charge": "−1", "hydrogen_is": "a hydroxyl", "atoms_within_4_Å_of_the_defect_or_described_below,_by_their_numbers_in_this_cell,_xyz_in_Å": "H 168: 0.00 0.00 0.00; O 108: -0.77 0.07 -0.58; O 92: 1.89 0.51 -0.97; Zn 69: -1.61 -1.67 -0.18; O 149: 0.86 -0.81 2.03; Zn 51: -2.12 1.08 0.75; In 30: 0.19 0.92 -2.50; O 155: -0.72 2.05 1.72; O 88: -0.01 -2.70 -0.66; In 23: 2.67 -0.17 1.03; In 19: 1.76 -1.76 -1.52; In 8: 0.91 2.73 0.52; O 161: -0.19 2.72 -1.28; O 133: -2.66 -0.75 1.31; O 85: 2.00 1.63 1.97; In 46: 0.27 0.84 3.18; O 93: 0.60 -1.15 -3.14; O 144: -1.84 0.20 -3.20; Zn 58: 0.53 -3.54 0.97; O 97: -3.14 1.88 -0.72; O 110: 3.38 -1.68 -0.29", "about_this_form": ["In r²SCAN this form's highest filled level lies over the conduction edge or within 0.3 eV of it, so in a larger cell the band may take its electrons.", "Its H is bonded as at charge +1, and metals nearby trap the two further electrons. Except in Ga-rich films with no In, such forms nearly always lie over their site's form at +1 in HSE06, even with the Fermi level at the conduction edge.", "The film doesn't go back once this defect is undone, so its changes include a lasting rearrangement."], "atoms": [{"line": "O 1s of atom 108", "is": "a hydroxyl's O", "neighbours_(and_how_many_O_each_metal_has)": "Zn at 1.98 Å (4 O), Zn at 2.15 Å (5 O), In at 2.30 Å (5 O); H at 0.968 Å", "from_the_defect_Å": 0.97, "in_the_perfect_film": "Zn at 2.01 Å (4 O), In at 2.05 Å (5 O), In at 2.09 Å (5 O), Zn at 2.15 Å (5 O)", "moved_from_there_Å": 1.87, "initial-state_shift_in_r²SCAN_eV": 0.42, "of_which_the_change_from_the_perfect_film_eV": 0.77, "shift_with_the_hole_eV": {"r²SCAN": 1.29, "LAK": 1.41, "HSE06": 1.23}}, {"line": "In 3d of atom 30", "is": "a metal with a share of the trapped electrons", "neighbours": "O at 2.20, 2.21, 2.27, 2.30 and 2.32 Å; nearest metal Zn at 2.91 Å", "from_the_defect_Å": 2.67, "in_the_perfect_film": "O at 2.05, 2.11, 2.12, 2.14 and 2.20 Å; nearest metal In at 3.12 Å", "moved_from_there_Å": 0.38, "s_electrons_gained_in_r²SCAN": 0.07, "initial-state_shift_in_r²SCAN_eV": 0.12, "of_which_the_change_from_the_perfect_film_eV": 0.25, "shift_with_the_hole_eV": {"r²SCAN": -0.71, "LAK": -0.76, "HSE06": -0.86}}], "other_atoms_within_4_Å": {"columns": "the atom (and its neighbours), its distance from the defect in Å, its initial-state shift in r²SCAN, and the change in that from the perfect film, in eV", "rows": ["O 92 (In4) 2.18 0.06 -0.04", "Zn 69 (4 O) 2.33 0.13 0.21", "O 149 (In3) 2.35 -0.03 0.17", "Zn 51 (5 O) 2.50 -0.32 0.15", "O 155 (In3Zn) 2.77 0.08 0.30", "O 88 (In2Zn2) 2.78 0.21 -0.06", "In 23 (6 O) 2.86 -0.03 0.11", "In 19 (6 O) 2.92 0.09 0.17", "In 8 (5 O) 2.93 -0.33 0.18", "O 161 (In3Zn, was In2Zn2) 3.01 -0.05 -0.30", "O 133 (In2Zn2, was InZn2) 3.06 -0.01 0.20", "O 85 (In4) 3.25 0.18 0.12", "In 46 (6 O) 3.30 0.23 0.13", "O 93 (In4, was In3) 3.40 -0.13 -0.02", "O 144 (In2Zn2) 3.70 -0.11 -0.31", "Zn 58 (4 O) 3.71 0.14 0.04", "O 97 (InZn3) 3.73 0.02 0.25", "O 110 (In3) 3.79 -0.15 0.18"]}, "initial-state_shifts_in_r²SCAN_of_the_cell's_95_O_other_than_a_hydroxyl's": {"mean_change_from_the_perfect_film_of_the_11_within_4_Å_eV": 0.05, "greatest_eV": {"here": 0.68, "at_the_same_sites_in_the_perfect_film": 0.78}, "number_over_+0.8_eV": {"here": 0, "at_the_same_sites_in_the_perfect_film": 0}}, "rough_addition_to_the_shifts_beside_the_defect_if_it_were_alone,_with_no_background_or_free_carriers,_as_a_point_charge_in_the_film's_calculated_static_permittivity_eV": -0.18, "mean_seconds_for_one_hole_on_16_vCPUs,_with_the_last_two_starting_from_r²SCAN's_orbitals": {"the start in PBEsol": 318, "r²SCAN": 635, "LAK": 545, "HSE06": 2288}, "run_times": ["r²SCAN ground state, with core levels and field gradients, in VASP, 2 runs (168 to 169 atoms): 577 to 677 s each on 16 vCPUs (AMD EPYC, Intel Xeon).", "single points with a core hole in r²SCAN, then LAK, then HSE06, in VASP, 2 runs (169 atoms): 3,529 to 4,049 s each on 16 vCPUs (AMD EPYC, Intel Xeon).", "LAK ground state, with core levels and field gradients, in VASP (169 atoms): 827 s on 16 vCPUs (AMD EPYC).", "HSE06 ground state, with core levels and field gradients, in VASP (169 atoms): 3,042 s on 16 vCPUs (Intel Xeon)."]}